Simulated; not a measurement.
{"series": "Ions by the loss of CO from MCp(CO)2(NO), in the gas", "what_changes": "the central atom, M", "about": "These values are gathered from the members' own records, and the series may have further members that aren't given here. A pair of members is compared in the methods that have both. The methods disagree on it if two put it in opposite orders, each by more than any stated margin, and it's otherwise too close to tell if one is within that margin. Signs are counted likewise. A percentage is null where the mean size is within the margin. Agreement between methods doesn't show that they're right.", "quantities": [{"quantity": "the threshold at 0 K of dissociative ionisation, in eV", "methods_and_checks": ["A threshold is the least energy that an electron has to bring for the parts at rest, with no barrier or resonance calculated, and a negative one means that the step gives out energy. Single points in PySCF, in a triple-zeta basis with diffuse functions (quadruple zeta for CCSD(T)), on ωB97X-D3(BJ) structures, with a shared spin–orbit shift and, unless the value is vertical, zero-point energy. A member may never have been made. Each ion has the lowest form that any start reached. Other isomers weren't searched for, and may lie lower. The check that follows covers only the members that are marked as within it. On 16 measured thresholds of dissociative ionisation (of halomethanes, three hydrides and three carbonyls), ωB97M-V is off by a mean of 0.25 eV (2.1%), which passes the limit of 3% that was set beforehand, as do its trends."], "members": [{"member": "e⁻ + CrCp(CO)2(NO) → CrCp(CO)(NO)⁺ + CO + 2 e⁻", "note": "The methods disagree on the spin of CrCp(CO)(NO)⁺: the quartet is lower in PBE0-D3(BJ) and B2GP-PLYP-D3(BJ), by up to 0.06 eV. The relaxed CrCp(CO)(NO)⁺ is taken as the doublet in every method. ωB97M-V lies 0.47 eV outside the other functionals' range for this value, so the main value is unsure. In smaller compounds of transition metals where it did so, CCSD(T) usually lay towards the others. Its own record has more doubts.", "ωB97M-V": 8.28, "PBE0-D3(BJ)": 8.75, "r²SCAN-D4": 9.27, "B2GP-PLYP-D3(BJ)": 10.85}, {"member": "e⁻ + MoCp(CO)2(NO) → MoCp(CO)(NO)⁺ + CO + 2 e⁻", "note": "ωB97M-V lies 0.38 eV outside the other functionals' range for this value, so the main value is unsure. In smaller compounds of transition metals where it did so, CCSD(T) usually lay towards the others. The double hybrid lies 0.76 eV outside the other functionals' range for this value. Either side may be wrong, as where one determinant describes a species badly. Its own record has more doubts.", "ωB97M-V": 8.95, "PBE0-D3(BJ)": 9.33, "r²SCAN-D4": 9.47, "B2GP-PLYP-D3(BJ)": 10.22}, {"member": "e⁻ + WCp(CO)2(NO) → WCp(CO)(NO)⁺ + CO + 2 e⁻", "note": "ωB97M-V lies 0.39 eV outside the other functionals' range for this value, so the main value is unsure. In smaller compounds of transition metals where it did so, CCSD(T) usually lay towards the others. In the reference determinant of B2GP-PLYP-D3(BJ), WCp(CO)(NO)⁺ is a mixture of spins (⟨S²⟩ is 1.50, against 0.75 for a pure doublet), which makes B2GP-PLYP-D3(BJ) less sure.", "ωB97M-V": 9.48, "PBE0-D3(BJ)": 9.87, "r²SCAN-D4": 10.02, "B2GP-PLYP-D3(BJ)": 10.57}], "agreement": {"margin": 0.05, "all methods": {"on_each_member's_sign": {"agree": 3, "disagree": 0}, "on_each_pair's_order": {"agree": 1, "disagree": 2}}, "PBE0-D3(BJ) against ωB97M-V": {"on_each_member's_sign": {"agree": 3, "disagree": 0}, "on_each_pair's_order": {"agree": 3, "disagree": 0}, "mean_difference": 0.413, "mean_absolute_difference_as_percent_of_the_mean_size": 4.6, "mean_absolute_difference_in_changes_between_members_as_percent_of_their_mean_size": 7.5}, "r²SCAN-D4 against ωB97M-V": {"on_each_member's_sign": {"agree": 3, "disagree": 0}, "on_each_pair's_order": {"agree": 3, "disagree": 0}, "mean_difference": 0.683, "mean_absolute_difference_as_percent_of_the_mean_size": 7.7, "mean_absolute_difference_in_changes_between_members_as_percent_of_their_mean_size": 39.2}, "B2GP-PLYP-D3(BJ) against ωB97M-V": {"on_each_member's_sign": {"agree": 3, "disagree": 0}, "on_each_pair's_order": {"agree": 1, "disagree": 2}, "mean_difference": 1.64, "mean_absolute_difference_as_percent_of_the_mean_size": 18.5, "mean_absolute_difference_in_changes_between_members_as_percent_of_their_mean_size": 123.3}}}, {"quantity": "the threshold at 0 K of dissociative attachment, with the electron on what remains, in eV", "methods_and_checks": ["A threshold is the least energy that an electron has to bring for the parts at rest, with no barrier or resonance calculated, and a negative one means that the step gives out energy. Single points in PySCF, in a triple-zeta basis with diffuse functions (quadruple zeta for CCSD(T)), on ωB97X-D3(BJ) structures, with a shared spin–orbit shift and, unless the value is vertical, zero-point energy. A member may never have been made. Each ion has the lowest form that any start reached. Other isomers weren't searched for, and may lie lower. Thresholds of attachment aren't checked against measurements."], "members": [{"member": "e⁻ + CrCp(CO)2(NO) → CrCp(CO)(NO)⁻ + CO", "note": "The double hybrid lies 2.42 eV outside the other functionals' range for this value. Either side may be wrong, as where one determinant describes a species badly. In ωB97M-V, CrCp(CO)(NO)⁻ is a mixture of spins (⟨S²⟩ is 1.38, against 0.75 for a pure doublet), and no energy is corrected for that. Its own record has more doubts.", "ωB97M-V": 0.12, "PBE0-D3(BJ)": 0.37, "r²SCAN-D4": 0.63, "B2GP-PLYP-D3(BJ)": 3.05}, {"member": "e⁻ + MoCp(CO)2(NO) → MoCp(CO)(NO)⁻ + CO", "note": "In the reference determinant of B2GP-PLYP-D3(BJ), MoCp(CO)(NO)⁻ is a mixture of spins (⟨S²⟩ is 1.13, against 0.75 for a pure doublet), which makes B2GP-PLYP-D3(BJ) less sure.", "ωB97M-V": 0.51, "PBE0-D3(BJ)": 0.79, "r²SCAN-D4": 0.87, "B2GP-PLYP-D3(BJ)": 1.28}, {"member": "e⁻ + WCp(CO)2(NO) → WCp(CO)(NO)⁻ + CO", "note": "ωB97M-V lies 0.32 eV outside the other functionals' range for this value, so the main value is unsure. In smaller compounds of transition metals where it did so, CCSD(T) usually lay towards the others. In the reference determinant of B2GP-PLYP-D3(BJ), WCp(CO)(NO)⁻ is a mixture of spins (⟨S²⟩ is 0.94, against 0.75 for a pure doublet), which makes B2GP-PLYP-D3(BJ) less sure. Its own record has more doubts.", "ωB97M-V": 0.88, "PBE0-D3(BJ)": 1.21, "r²SCAN-D4": 1.29, "B2GP-PLYP-D3(BJ)": 1.44}], "agreement": {"margin": 0.05, "all methods": {"on_each_member's_sign": {"agree": 3, "disagree": 0}, "on_each_pair's_order": {"agree": 1, "disagree": 2}}, "PBE0-D3(BJ) against ωB97M-V": {"on_each_member's_sign": {"agree": 3, "disagree": 0}, "on_each_pair's_order": {"agree": 3, "disagree": 0}, "mean_difference": 0.287, "mean_absolute_difference_as_percent_of_the_mean_size": 57.0, "mean_absolute_difference_in_changes_between_members_as_percent_of_their_mean_size": 10.5}, "r²SCAN-D4 against ωB97M-V": {"on_each_member's_sign": {"agree": 3, "disagree": 0}, "on_each_pair's_order": {"agree": 3, "disagree": 0}, "mean_difference": 0.427, "mean_absolute_difference_as_percent_of_the_mean_size": 84.8, "mean_absolute_difference_in_changes_between_members_as_percent_of_their_mean_size": 19.7}, "B2GP-PLYP-D3(BJ) against ωB97M-V": {"on_each_member's_sign": {"agree": 3, "disagree": 0}, "on_each_pair's_order": {"agree": 1, "disagree": 2}, "mean_difference": 1.42, "mean_absolute_difference_as_percent_of_the_mean_size": 282.1, "mean_absolute_difference_in_changes_between_members_as_percent_of_their_mean_size": 311.8}}}]}